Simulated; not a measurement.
{"formula": "CdUO4", "space_group": "Cmmm", "property": "effective masses", "method": {"name": "r²SCAN without spin–orbit coupling or phonons, as the bare bands' conductivity masses, averaged over each edge's carriers at 300 K", "program": "The DFT code and BoltzTraP2 26.3.1"}, "notes": ["A carrier's mass is the harmonic mean over directions.", "The distance to the next band is the least at one k-point, among the states within 0.1 eV of the edge.", "In reality an actinide's 5f bands are much changed by spin–orbit coupling and by correlation, which are left out, so the figures for any edge that is made of them are only a rough guide.", "Coordinates of k are in the reciprocal axes of the conventional cell.", "The remaining notes are on the crystal's structure and ground state.", "Where empty 5f levels set the gap, that in r²SCAN can be far narrower than a hybrid functional's, and we haven't tested it against measurement.", "With spin–orbit coupling a gap in r²SCAN is usually too narrow, so it needn't be nearer the real one than the gap without."], "caution": "Some of these results are doubtful; see the notes after them.", "structure": {"cell": {"a": 6.871, "b": 7.059, "c": 3.526}, "sites": [["Cd", "2a", 0, 0, 0], ["U", "2c", 0.5, 0, 0.5], ["O", "4h", 0.217, 0, 0.5], ["O", "4i", 0, 0.32, 0]], "relaxed_in": "r²SCAN", "starting_structure": "a measured one from the Crystallography Open Database"}, "values": {"electron_mass_mₑ": 12, "electron_masses_by_direction_mₑ": {"along c": 7.2, "along b": 13, "along a": 32}, "electron_density_of_states_mass_mₑ": 11, "effective_density_of_conduction_states_at_300_K_per_cm3": 9.7e+20, "conduction_bottom_at": "zone-boundary point k = (0, 1, 0)", "distance_to_the_next_conduction_band_eV": 0.07, "hole_mass_mₑ": 4.2, "hole_masses_by_direction_mₑ": {"along c": 3.3, "along a": 4.3, "along b": 6.0}, "hole_density_of_states_mass_mₑ": 6.7, "effective_density_of_valence_states_at_300_K_per_cm3": 4.4e+20, "valence_top_at": "near k = (0, 0.47, 0)", "distance_to_the_next_valence_band_eV": 0.27}, "ground_state": {"method": "r²SCAN", "program": "dft", "energy_above_hull_meV_per_atom": 0, "magnetic_order": "none"}, "notes_on_the_results": {"on_the_method": {"known_error": "We have no test on bands as narrow as its electrons' and holes', whose masses depend strongly on the functional, and whose real carriers often hop as small polarons."}}, "run_times": {"this_property": ["r²SCAN single point with band energies, 6 runs (6 atoms, 120 k-points): from 5 s (bands at 22 k-points) to 14 s (bands at 320 k-points) on 4 vCPUs (AMD EPYC), summing to 53 s.", "BoltzTraP2, band interpolation and Boltzmann transport (6 atoms, 6 bands, 385 irreducible k-points): 10 s on 4 vCPUs (Intel Xeon).", "Together these used 4.2 vCPU-minutes."]}}